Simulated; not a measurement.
{"formula": "Co4SnSe8", "space_group": "F-43m", "property": "band gap", "method": {"name": "HSE06, without phonons or spin–orbit coupling, but for the values that name the coupling", "program": "dft", "known_error": "In our tests on eight compounds of Cr, Fe, Co or Ni without moments, HSE06's gap was always wider than the measured one, by 0.5 to 2.3 eV, about as much as it lay above plain r²SCAN's."}, "notes": ["If this gap lies between the filled and the empty d levels of Co, HSE06 may overstate it, since in pyrite it sets such levels over 1 eV farther apart than GW does (Zhang and Jiang, 2021, Front. Chem. 9, 747972).", "The change that spin–orbit coupling makes to the gap is from HSE06 made self-consistent with it."], "structure": {"cell": {"a": 10.283}, "sites": [["Co", "16e", 0.3809, 0.3809, 0.3809], ["Sn", "4a", 0, 0, 0], ["Se", "16e", 0.1432, 0.1432, 0.1432], ["Se", "16e", 0.6081, 0.6081, 0.6081]], "relaxed_in": "r²SCAN", "starting_structure": "a calculated one from the Alexandria database"}, "values": {"band_gap_eV": 0.46, "gap_type": "direct", "valence_top_at": "Γ", "conduction_bottom_at": "Γ", "least_direct_gap_eV": 0.46, "band_gap_with_spin_orbit_eV": 0.31, "least_direct_gap_with_spin_orbit_eV": 0.31}, "ground_state": {"method": "r²SCAN", "program": "dft", "energy_above_hull_meV_per_atom": 32, "band_gap_eV": 0.51, "band_gap_with_spin_orbit_eV": 0.41, "magnetic_order": "none"}, "run_times": {"this_property": ["HSE06 single point with band energies, 2 runs (13 atoms, bands at 1 k-point): 28 s (16 k-points) and 92 s (4×4×4 k-mesh) on 16 vCPUs (AMD EPYC).", "HSE06 single point (13 atoms, 4×4×4 k-mesh): 51 s on 16 vCPUs (AMD EPYC).", "HSE06+SOC single point with band energies (13 atoms, 16 k-points, bands at 1 k-point): 3.0 min on 32 vCPUs (AMD EPYC).", "Together these used 2.3 vCPU-hours."]}}